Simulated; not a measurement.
{"fragment": "Al(N(CH3)2)Cp", "formula": "AlC7H11N", "abbreviations": {"Cp": "cyclopentadienyl, C5H5"}, "face": "D0₂₃-ZrAl₃(110)", "about": "Part of a network of reactions for the thermal atomic layer deposition of ZrAl3 on itself. The slab was cut from the crystal at rev-vdW-DF2's lattice (a = 4.007, c = 17.296 Å), and is 8.6 Å thick, with its lowest 57% of atoms held and Al outermost. In rev-vdW-DF2 it had the lowest surface energy of 26 endings of 5 low-index faces that aren't polar, each in its smallest cell, at chemical potentials midway between those of the film's equilibria with its two neighbouring solids. In rev-vdW-DF2's tests of this slab with Cl, CO and an adatom, a finer k-mesh than the energies' moved an energy of adsorption by up to 0.03 eV (1.9%), a wider cell (where the site was the same) by 0.01 eV (0.7%), and more held layers by 0.05 eV (3.6%), where the percentages are of those energies' mean size. The film is taken to be this form of the crystal, though it may grow in another, or be amorphous.", "method": "Plane-wave PAW DFT. rev-vdW-DF2 made the structures and vibrations, from starts that learned potentials proposed, and r²SCAN+rVV10, optB88-vdW and RPBE are single points on those structures. optB88-vdW is close kin to rev-vdW-DF2, so their agreement shows little, and RPBE has no dispersion, so it binds large fragments too weakly. A star marks what is adsorbed. Each fragment is alone in its cell on a clean face, where a film that grows is crowded and rough. Energies are electronic, with no zero-point energy unless they say so. The slab is Al66Zr18, with its lowest 48 atoms held, in a cell of 1.47 nm² by 27.5 Å, with a dipole correction. Its k-mesh is 2×2 shifted for structures and 3×3 shifted for energies, which are extrapolated from a Gaussian smearing of 0.2 eV. Each energy had a search for lower electronic states. rev-vdW-DF2's also tested for a magnet, and the other methods have spin only where it found one. Free molecules and solids were relaxed in rev-vdW-DF2 too, in cells and meshes of their own, and each method has one cutoff for them and the slab. Atoms count as bonded within 1.22 times the sum of their covalent radii plus 0.1 Å, and hollows of different stacking aren't told apart. Wavenumbers are with the slab held still, so by the reduced mass the stretch of a bond to one of its atoms is too low, by up to about half where that atom is much the lighter.", "search": "The learned potential PET-MAD relaxed 112 starts, which were made by docking it at random sites. It then tried 96 changes to the lowest. Another learned potential relaxed 144 more starts. DFT relaxed 4 of the proposed structures.", "known_errors": ["Against 9 binding energies of H, O and small molecules on Ru, Rh and Ir, derived from measurements, the mean absolute error was 0.33 eV (29% of the mean size) in rev-vdW-DF2, 0.49 (43%) in r²SCAN+rVV10, 0.33 (29%) in optB88-vdW and 0.29 (25%) in RPBE. In rev-vdW-DF2, all of them were too strong. RPBE's error is mostly that of NH₃ and two alkanes, which it binds too weakly or not at all. In rev-vdW-DF2, 7 differences between them of over 0.2 eV (0.61 on average) were 25% off, and 100% had the right sign. So rev-vdW-DF2 missed our pass mark (0.2 eV and 25%, with differences under 50% off and 85% right in sign). Trends between faces are barely tested. No measured case had a halogen, a precursor or a large ligand, or was on Mo or a compound.", "In all 26 whole reactions that were checked against tabulated enthalpies (of metal halides, carbonyls and RuO₄), all four methods put the way from the gaseous precursor to the film too far uphill, by a mean 1.6 to 1.9 eV a molecule (47% to 57% of the mean size). Their spread doesn't show this error, and how it's shared among the steps is unknown.", "A random 75 early fragments were searched again, about three times as hard and from another seed. In rev-vdW-DF2 that found a state over 0.1 eV lower (3% of a mean formation energy) in 6 of them, by at most 0.8 eV. The larger ones among them had had about 50 to 65 starts on PET-MAD, where later ones have 112."], "first_starts_that_became_something_else_on_PET-MAD": {"Al(N(CH3)2)* + (Cp)*": 1}, "formation_energy_eV": {"reaction": "Al(solid) + 7 CH4(g) + NH3(g) → Al(N(CH3)2)(Cp)* + 10 H2(g)", "rev-vdW-DF2": 5.31, "r²SCAN+rVV10": 6.22, "optB88-vdW": 5.14, "RPBE": 7.7, "range": "2.56 eV, 42% of their mean size (1.08 eV without RPBE)", "signs": "agree"}, "in_rev-vdW-DF2": {"bonded": "Al to 4 Al and 1 Zr; N to 1 Al; C to 1 Al", "bonds_to_the_slab_Å": {"Al1–Zr(s)": [2.74], "Al1–Al(s)": [2.78, 2.92, 3.04, 3.13], "N6–Al(s)": [2.04], "C15–Al(s)": [2.46]}, "own_bonds_Å": {"Al1–N6": 1.97, "C2–N6": 1.48, "N6–C7": 1.48, "Al1–C11": 2.51, "C11–C13": 1.39, "C13–C15": 1.43, "C15–C17": 1.41, "Al1–C19": 2.15, "C11–C19": 1.46, "C17–C19": 1.43}, "bader_charge_e": -0.7, "bader_charges_e": {"Al1": 0.98, "C2": 0.29, "N6": -1.5, "C7": 0.29, "C11": -0.15, "C13": -0.06, "C15": -0.27, "C17": -0.08, "C19": -0.43}, "work_function_eV": {"clean": 4.21, "with_it": 3.59}, "d_band_centre_of_the_bonded_atoms_when_clean_eV": 1.24, "largest_move_of_a_slab_atom_Å": 0.21, "poses_and_their_eV_above_it_on_the_structures_mesh": [["Al to 4 Al and 1 Zr; N to 1 Al; C to 1 Al", 0.0], ["Al to 3 Al and 1 Zr; N to 1 Al", 0.06], ["Al to 3 Al and 1 Zr; N to 1 Al", 0.38]], "structure_Å": "Al1 0.00 0.00 1.25; C2 1.39 -2.24 2.60; H3 2.28 -1.78 2.15; H4 1.30 -1.90 3.65; H5 1.53 -3.33 2.60; N6 0.18 -1.88 1.83; C7 -1.00 -2.48 2.48; H8 -0.94 -3.58 2.46; H9 -1.93 -2.18 1.96; H10 -1.07 -2.16 3.53; C11 -1.17 0.90 3.29; H12 -1.68 0.02 3.69; C13 -1.78 2.09 2.91; H14 -2.85 2.29 2.90; C15 -0.77 3.01 2.50; H16 -0.93 4.07 2.30; C17 0.49 2.38 2.66; H18 1.46 2.83 2.46; C19 0.27 1.05 3.11; H20 1.03 0.43 3.59; Zr(s) -0.18 0.35 -1.46; Al(s) -0.68 2.80 0.05; Al(s) -2.67 0.76 0.03; Al(s) 2.46 -0.17 -0.31; Al(s) 0.38 -2.37 -0.15"}, "run_times": ["a search for a fragment's poses with the learned potential PET-MAD (104 atoms): 1,023 s on 16 vCPUs (AMD EPYC).", "relaxations with a learned potential, and not DFT (104 atoms): 29 s on one shared H100.", "rev-vdW-DF2 relaxation of a slab, 5 runs (84 to 104 atoms): 34 to 273 s each on 16 vCPUs (AMD EPYC, Intel Xeon).", "rev-vdW-DF2 single point on a slab, with a search for lower electronic states, 4 runs (84 to 104 atoms): 20 to 343 s each on 16 vCPUs (AMD EPYC).", "r²SCAN+rVV10 single point on a slab, with a search for lower electronic states, 2 runs (84 to 104 atoms): 112 to 298 s each on 16 vCPUs (AMD EPYC).", "optB88-vdW single point on a slab, with a search for lower electronic states, 2 runs (84 to 104 atoms): 63 to 71 s each on 16 vCPUs (AMD EPYC).", "RPBE single point on a slab, with a search for lower electronic states, 2 runs (84 to 104 atoms): 30 to 52 s each on 16 vCPUs (AMD EPYC).", "rev-vdW-DF2 force constants of an adsorbate by finite differences in the DFT code, 4 runs (104 atoms): 556 to 1,426 s each on 16 vCPUs (AMD EPYC, Intel Xeon)."]}